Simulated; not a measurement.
{"formula": "Bi2OF4", "space_group": "C2/c", "property": "infrared spectrum", "method": {"name": "r²SCAN, from the harmonic vibrations at Γ and the Born charges", "program": "dft", "known_error": "In our tests of r²SCAN on 200 measured infrared and Raman lines of 41 crystals, half of the frequencies were within 1.6% and nine in ten within 7%, soft ones worst, but no intensity was compared with a measurement."}, "notes": ["By symmetry, the optical modes are 10Ag + 11Bg, seen in Raman spectra alone; and 9Au + 9Bu, seen in infrared spectra alone.", "Only a few kinds of bond are examined in naming a mode's motion, so it may also stretch others.", "The lines are at their harmonic, transverse frequencies. Stability away from Γ wasn't calculated. Intensities are areas, averaged over directions and for a mole of the formula as it's written. A relative one has the largest as 100, and is null where symmetry forbids the line. Brackets give the direction of the field that is absorbed. Only the main shares of the kinetic energy are given.", "The values leave out spin–orbit coupling.", "The remaining notes are on the crystal's structure and ground state.", "With spin–orbit coupling a gap in r²SCAN is usually too narrow, so it needn't be nearer the real one than the gap without."], "caution": "The crystal's structure or ground state is in some doubt; see the notes after the results.", "values": {"infrared_active_lines": 18, "strongest_line_cm-1": 157, "its_intensity_km_per_mol": 889, "total_intensity_km_per_mol": 3419, "highest_polar_longitudinal_frequency_cm-1": 529, "lines": [{"frequency_cm-1": 55, "symmetry": "Bg", "relative_intensity": null, "raman_active": true, "kinetic_energy": "Bi 92%"}, {"frequency_cm-1": 64, "symmetry": "Bu (⊥ b)", "relative_intensity": 5, "raman_active": false, "kinetic_energy": "F 96%"}, {"frequency_cm-1": 71, "symmetry": "Ag", "relative_intensity": null, "raman_active": true, "kinetic_energy": "Bi 75%, F 25%"}, {"frequency_cm-1": 71, "symmetry": "Au (∥ b)", "relative_intensity": 8, "raman_active": false, "kinetic_energy": "Bi 93%"}, {"frequency_cm-1": 76, "symmetry": "Bg", "relative_intensity": null, "raman_active": true, "kinetic_energy": "Bi 94%"}, {"frequency_cm-1": 103, "symmetry": "Bg", "relative_intensity": null, "raman_active": true, "kinetic_energy": "Bi 76%, F 23%"}, {"frequency_cm-1": 105, "symmetry": "Bu (⊥ b)", "relative_intensity": 11, "raman_active": false, "kinetic_energy": "Bi 90%"}, {"frequency_cm-1": 115, "symmetry": "Ag", "relative_intensity": null, "raman_active": true, "kinetic_energy": "F 71%, Bi 29%"}, {"frequency_cm-1": 132, "symmetry": "Au (∥ b)", "relative_intensity": 59, "raman_active": false, "kinetic_energy": "F 49%, Bi 49%", "motion": "stretches Bi–F"}, {"frequency_cm-1": 146, "symmetry": "Ag", "relative_intensity": null, "raman_active": true, "kinetic_energy": "Bi 91%"}, {"frequency_cm-1": 156, "symmetry": "Ag", "relative_intensity": null, "raman_active": true, "kinetic_energy": "Bi 84%, F 16%"}, {"frequency_cm-1": 157, "symmetry": "Bu (⊥ b)", "relative_intensity": 100, "raman_active": false, "kinetic_energy": "F 82%", "motion": "stretches Bi–F"}, {"frequency_cm-1": 159, "symmetry": "Bg", "relative_intensity": null, "raman_active": true, "kinetic_energy": "F 76%, Bi 23%"}, {"frequency_cm-1": 162, "symmetry": "Au (∥ b)", "relative_intensity": 16, "raman_active": false, "kinetic_energy": "Bi 67%, F 32%"}, {"frequency_cm-1": 166, "symmetry": "Bu (⊥ b)", "relative_intensity": 18, "raman_active": false, "kinetic_energy": "F 92%"}, {"frequency_cm-1": 180, "symmetry": "Bg", "relative_intensity": null, "raman_active": true, "kinetic_energy": "F 94%", "motion": "stretches Bi–F"}, {"frequency_cm-1": 190, "symmetry": "Bu (⊥ b)", "relative_intensity": 80, "raman_active": false, "kinetic_energy": "F 69%, Bi 16%, O 15%", "motion": "stretches Bi–F"}, {"frequency_cm-1": 195, "symmetry": "Au (∥ b)", "relative_intensity": 1, "raman_active": false, "kinetic_energy": "F 95%", "motion": "stretches Bi–F"}, {"frequency_cm-1": 201, "symmetry": "Au (∥ b)", "relative_intensity": 17, "raman_active": false, "kinetic_energy": "F 94%"}, {"frequency_cm-1": 203, "symmetry": "Ag", "relative_intensity": null, "raman_active": true, "kinetic_energy": "F 91%"}, {"frequency_cm-1": 240, "symmetry": "Au (∥ b)", "relative_intensity": 2, "raman_active": false, "kinetic_energy": "F 98%"}, {"frequency_cm-1": 242, "symmetry": "Bg", "relative_intensity": null, "raman_active": true, "kinetic_energy": "F 91%"}, {"frequency_cm-1": 242, "symmetry": "Ag", "relative_intensity": null, "raman_active": true, "kinetic_energy": "F 97%", "motion": "stretches Bi–F"}, {"frequency_cm-1": 252, "symmetry": "Bu (⊥ b)", "relative_intensity": 8, "raman_active": false, "kinetic_energy": "F 97%", "motion": "stretches Bi–F"}, {"frequency_cm-1": 256, "symmetry": "Bg", "relative_intensity": null, "raman_active": true, "kinetic_energy": "F 84%", "motion": "stretches Bi–F"}, {"frequency_cm-1": 266, "symmetry": "Ag", "relative_intensity": null, "raman_active": true, "kinetic_energy": "F 89%", "motion": "stretches Bi–F"}, {"frequency_cm-1": 270, "symmetry": "Au (∥ b)", "relative_intensity": 3, "raman_active": false, "kinetic_energy": "F 99%", "motion": "stretches Bi–F"}, {"frequency_cm-1": 282, "symmetry": "Bg", "relative_intensity": null, "raman_active": true, "kinetic_energy": "F 100%", "motion": "stretches Bi–F"}, {"frequency_cm-1": 302, "symmetry": "Ag", "relative_intensity": null, "raman_active": true, "kinetic_energy": "F 91%", "motion": "stretches Bi–F"}, {"frequency_cm-1": 311, "symmetry": "Bu (⊥ b)", "relative_intensity": 8, "raman_active": false, "kinetic_energy": "F 70%, O 28%", "motion": "stretches Bi–F"}, {"frequency_cm-1": 316, "symmetry": "Ag", "relative_intensity": null, "raman_active": true, "kinetic_energy": "F 96%", "motion": "stretches Bi–F"}, {"frequency_cm-1": 334, "symmetry": "Bu (⊥ b)", "relative_intensity": 20, "raman_active": false, "kinetic_energy": "O 66%, F 33%", "motion": "stretches Bi–O"}, {"frequency_cm-1": 335, "symmetry": "Au (∥ b)", "relative_intensity": 3, "raman_active": false, "kinetic_energy": "F 82%, O 17%", "motion": "stretches Bi–F"}, {"frequency_cm-1": 372, "symmetry": "Bg", "relative_intensity": null, "raman_active": true, "kinetic_energy": "F 94%", "motion": "stretches Bi–F"}, {"frequency_cm-1": 413, "symmetry": "Bg", "relative_intensity": null, "raman_active": true, "kinetic_energy": "O 81%, F 18%", "motion": "stretches Bi–O"}, {"frequency_cm-1": 419, "symmetry": "Ag", "relative_intensity": null, "raman_active": true, "kinetic_energy": "O 85%", "motion": "stretches Bi–O"}, {"frequency_cm-1": 487, "symmetry": "Bu (⊥ b)", "relative_intensity": 11, "raman_active": false, "kinetic_energy": "O 75%, F 23%", "motion": "stretches Bi–O"}, {"frequency_cm-1": 495, "symmetry": "Au (∥ b)", "relative_intensity": 14, "raman_active": false, "kinetic_energy": "O 70%, F 29%", "motion": "stretches Bi–O"}, {"frequency_cm-1": 515, "symmetry": "Bg", "relative_intensity": null, "raman_active": true, "kinetic_energy": "O 93%", "motion": "stretches Bi–O"}]}, "structure": {"cell": {"a": 13.236, "b": 5.98, "c": 5.488, "beta": 115.07}, "sites": [["Bi", "8f", 0.1086, 0.2186, 0.1437], ["O", "4e", 0, 0.9817, 0.25], ["F", "8f", 0.0765, 0.3597, 0.5109], ["F", "8f", 0.2246, -0.013, 1.0075]], "relaxed_in": "r²SCAN", "starting_structure": "a calculated one from the Materials Project"}, "ground_state": {"method": "r²SCAN", "program": "dft", "energy_above_hull_meV_per_atom": 0, "magnetic_order": "none"}, "notes_on_the_results": {"notes": ["The Born charges, as means over directions and each element's atoms, are 4.41 for Bi, −2.40 for O and −1.60 for F. A line's dipole needn't follow from the mean Born charges, since their principal values run from −2.96 to −2.06 for O and from −2.29 to −0.83 for F.", "The remaining notes are on the crystal's structure and ground state.", "The crystal's relaxation moved far from the starting structure.", "Without spin–orbit coupling, a wide gap in r²SCAN of an oxide of Bi is typically within about 10% of the measured edge of absorption."]}, "run_times": {"this_property": ["r²SCAN DFPT Γ-point phonons, permittivity and Born charges with their ground state (14 atoms, 48 k-points, further k-points of its own for the field's response): 40 s on 16 vCPUs (Intel Xeon)."]}}